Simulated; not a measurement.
{"formula": "PbCuMn2Cl8", "space_group": "Cmmm", "property": "effective masses", "method": {"name": "r²SCAN+U+rVV10 without spin–orbit coupling or phonons, as the bare bands' conductivity masses, averaged over each edge's carriers at 300 K", "program": "The DFT code and BoltzTraP2 26.3.1", "known_error": "We have no test on magnets, whose masses depend strongly on the functional and the U."}, "notes": ["A carrier's mass is the harmonic mean over directions.", "The distance to the next band is the least at one k-point, among the states within 0.1 eV of the edge.", "The moments are held in their order, which a real crystal may have lost at 300 K. Another order, even of nearly the same energy, can halve or double a heavy mass.", "Values are capped at 50 mₑ. A heavier mass is only rough, and the interpolation's noise can make it far too light.", "These masses can depend strongly on the U, and with the same U two codes differed by a quarter in one of our tests. Real carriers in such a crystal may hop as small polarons, which are left out.", "The remaining notes are on the crystal's structure and ground state.", "r²SCAN binds monovalent Cu in halides too weakly against divalent Cu and the metal, by 0.3 to 0.5 eV for each Cu atom in our tests against measurement. So it makes the real CuCl, CuBr and CuI unstable, and halides with less Cu too stable.", "r²SCAN+U+rVV10 can choose the wrong magnetic order, or give one to a crystal that really has none."], "caution": "Some of these results are doubtful; see the notes after them.", "values": {"electron_mass_mₑ": 2.5, "electron_masses_by_direction_mₑ": {"along a": 0.85, "along c": 34, "along b": "over 50"}, "electron_density_of_states_mass_mₑ": 5.4, "effective_density_of_conduction_states_at_300_K_per_cm3": 3.1e+20, "distance_to_the_next_conduction_band_of_its_spin_eV": 3.41, "hole_mass_mₑ": 1.3, "hole_masses_by_direction_mₑ": {"along b": 0.48, "along c": 7.5, "along a": 12}, "hole_density_of_states_mass_mₑ": 3.8, "effective_density_of_valence_states_at_300_K_per_cm3": 1.9e+20, "distance_to_the_next_valence_band_of_its_spin_eV": 0.0}, "structure": {"cell": {"a": 8.438, "b": 8.928, "c": 7.753}, "sites": [["Pb", "2a", 0, 0, 0], ["Cu", "2d", 0, 0, 0.5], ["Mn", "4l", 0, 0.5, 0.2678], ["Cl", "4i", 0, 0.324, 0], ["Cl", "4j", 0, 0.3067, 0.5], ["Cl", "8o", 0.1985, 0, 0.2909]], "relaxed_in": "r²SCAN+U+rVV10 (U = 1.7 eV on Mn)", "starting_structure": "a calculated one from the Alexandria database"}, "ground_state": {"method": "r²SCAN+U+rVV10", "program": "dft", "energy_above_hull_meV_per_atom": 76, "magnetic_order": "antiferromagnetic"}, "notes_on_the_results": {"notes": ["Electrons: 0.85 mₑ along a, 33.8 along c and 100 along b, with a harmonic mean of 2.48. Their density-of-states mass, with all bands and valleys, is 5.37 mₑ. At the edge's own wavevector, the next band of its spin lies 3.48 eV higher. Among the states within 0.1 eV of the edge, that vertical distance falls to about 3.41 eV.", "The gap of these bands, 0.49 eV, is well under HSE06's, 1.62, but HSE06 can overstate the gaps of such compounds, so either may be the nearer.", "The real crystal may be a metal, without these band edges.", "The magnetic cell is twice as large as the crystal's primitive cell. That folds the bands, so the next band can be the same one, brought from another wavevector.", "The remaining notes are on the crystal's structure and ground state.", "The crystal's relaxation moved far from the starting structure.", "The crystal's relaxation began in space group C2/m with 12 atoms in the primitive cell, and ended within 0.03 Å of the higher symmetry of space group Cmmm.", "The crystal has moments on Cu, which has no U, and in our tests on such compounds the gap in r²SCAN+U+rVV10 was typically a third of HSE06's."]}, "run_times": {"this_property": ["r²SCAN+U+rVV10 single point with band energies, 6 runs (24 atoms, 72 k-points, spin-polarised): from 39 s (bands at 32 k-points) to 2.0 min (bands at 320 k-points) on 16 vCPUs, summing to 8.7 min.", "BoltzTraP2, band interpolation and Boltzmann transport (24 atoms, 12 bands, 593 irreducible k-points): 16 s on 4 vCPUs (Intel Xeon).", "Together these used 2.3 vCPU-hours."]}}